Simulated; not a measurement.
{"formula": "MnCuZnGa", "space_group": "Pmmm", "property": "Bader charges", "method": {"name": "r²SCAN, with Bader's analysis of the density", "program": "our DFT code", "known_error": "In our tests on over 100 crystals, our DFT code's and VASP's mean charges of an element differed by 0.01 e in the median, and by about 0.3 e at most, in perchlorates, where our DFT code's match a calculation with all the electrons."}, "notes": ["A Bader charge is not an oxidation state: in a salt it's usually smaller, and in an alloy it also counts how the atoms share the space.", "Our own script averages the atoms' charges, and gives any maximum of the density on a bond between two like atoms of a non-metal or metalloid to those atoms.", "Electrons between the atoms, as in an electride, count as an atom's unless the density has a maximum there.", "The remaining notes are on the crystal's structure and ground state.", "r²SCAN can give a metal moments that are too large, or that the real one lacks, and can choose the wrong order."], "values": {"mean_charges_e": {"Mn": 0.49, "Cu": -0.29, "Zn": -0.02, "Ga": -0.18}, "mean_basin_volumes_Å3": {"Mn": 12.1, "Cu": 13.5, "Zn": 13.2, "Ga": 15.0}}, "structure": {"cell": {"a": 3.697, "b": 3.756, "c": 3.865}, "sites": [["Mn", "1a", 0, 0, 0], ["Cu", "1g", 0, 0.5, 0.5], ["Zn", "1d", 0.5, 0, 0.5], ["Ga", "1f", 0.5, 0.5, 0]], "relaxed_in": "r²SCAN", "starting_structure": "a calculated one from the Alexandria database"}, "ground_state": {"method": "r²SCAN", "program": "our DFT code", "energy_above_hull_meV_per_atom": 32, "magnetic_order": "antiferromagnetic"}, "run_times": {"this_property": ["Our DFT code, r²SCAN single point with Bader charges (8 atoms, 800 k-points, spin-polarised): 19 s on 16 vCPUs (AMD EPYC)."]}}